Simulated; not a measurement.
{"formula": "LiPdAl2", "space_group": "Fm-3m", "property": "orbital make-up of the electronic states", "method": {"name": "r²SCAN, with Löwdin's projections of the states", "program": "our DFT code", "known_error": "In our tests on 61 crystals, our DFT code and VASP agreed within 0.05 eV on a centre and 1 point on a share nine times in ten, but another choice of orbitals often changes a share by 10 to 60% of itself, and typically moves a centre by 0.1 eV, or by 0.3 for an early metal's d and 0.7 for a metal's p."}, "notes": ["Our DFT code projects the states on free atoms' orbitals, made orthogonal by Löwdin's method, and our own script averages over energy, so counts and shares are approximate.", "A shell's centre is the mean energy of the middle 80% of its filled states, over all its element's atoms, and its marks are the means around their 10% and 90% points. Its count includes its share of the bonds, so a formally empty shell has one too.", "Energies are from the Fermi level, and states are counted down to −12 eV, or −17 for Al 3p. A shell may have gaps between its marks, so its centre is a mean and needn't be a level. Weight in a distant band can pull a mark far out, and the centre too.", "Densities of states are of both spins, and are converged to about 5%, except beside narrow peaks and in dips. Those at the Fermi level are averaged over about 0.1 eV, so beside a steep edge they take in its tail.", "The rest of the states lies in shells that aren't named, such as most elements' outer s, or in no orbital, as between the atoms. Most metals' empty p shells aren't projected on, so their neighbours' counts and shares take in part of that weight."], "structure": {"cell": {"a": 6.062}, "sites": [["Li", "4a", 0, 0, 0], ["Pd", "4b", 0.5, 0.5, 0.5], ["Al", "8c", 0.25, 0.25, 0.25]], "relaxed_in": "r²SCAN", "starting_structure": "a measured one from the Crystallography Open Database"}, "values": {"filled_shells": {"Pd 4d": {"electrons_per_atom": 9.3, "centre_eV": -4.34, "lower_mark_eV": -5.7, "upper_mark_eV": -2.8}, "Al 3p": {"electrons_per_atom": 2.4, "centre_eV": -3.52, "lower_mark_eV": -7.2, "upper_mark_eV": -0.7}}, "states_at_the_fermi_level_per_eV_per_atom": 0.22, "mean_states_per_eV_per_atom_in_ranges_from_the_fermi_level": {"−1.5 to 0 eV": 0.29, "−0.3 to 0 eV": 0.24, "0 to 0.3 eV": 0.21, "0 to 1.5 eV": 0.13}, "shares_at_the_fermi_level_percent": {"Al 3p": 70, "Pd 4d": 12, "the rest": 18}, "states_at_the_fermi_level_per_eV_per_atom_of_its_element": {"Pd 4d": 0.11, "Al 3p": 0.3}}, "ground_state": {"method": "r²SCAN", "program": "our DFT code", "energy_above_hull_meV_per_atom": 0, "magnetic_order": "none"}, "notes_on_the_results": {"notes": ["Within 1.5 eV of the Fermi level the density of states, per eV and atom and averaged over about 0.1 eV, is highest (0.36) at the lower end of that range. Within 1.5 eV of the Fermi level it is lowest (0.078) at +1.25 eV."]}, "run_times": {"this_property": ["Our DFT code, r²SCAN single point with density of states (4 atoms, 10×10×10 k-mesh, 19×19×19 k-mesh for the density of states): 5 s on 4 vCPUs (AMD EPYC)."]}}